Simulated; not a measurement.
{"material": "monolayer GaTe on Pd(100)", "family": "contacts to monolayer semiconductors", "design": {"channel": "GaTe", "contact": "Pd", "face": "(100)"}, "system": "monolayer GaTe on Pd(100)", "channel": "GaTe", "contact": "Pd", "contact_structure": "fcc", "contact_face": "(100)", "method": "One unstrained sheet on a slab of the contact, relaxed in r²SCAN+rVV10 by our DFT code, with 0.1 eV of Gaussian smearing, from a structure that the learned potential PET-MAD had chosen and relaxed. The free sheet's HSE06 band edges, with spin–orbit shifts from r²SCAN in VASP, are placed by the electrostatic potential at the sheet's innermost atoms. The values are the cells' weighted mean.", "check_against_measurements": {"summary": "Against published spectra of 18 monolayers on clean conductors (such as those of Bruix et al.), hole barriers were 0.20 eV off (root mean square, and 0.64 at worst), and the change from one channel to another 0.13 eV off, while three monolayer transistors' electron barriers (Xing et al. and Liu et al.) were 0.16 to 0.63 eV under the calculated ones. The change from one contact to another is much less sure: in those spectra it was 0.23 eV off, no better than predicting no change (0.20), and in devices, mostly of thicker flakes that were calculated as one sheet, it was 0.34 eV off against 0.42, a gain that rests on one laboratory's series, with only 5 of 14 large calculated changes measured at half their size or more. One more measured contact gave no result, as its relaxation didn't settle. A later comparison, with one spectrum each of MoSSe, WSSe, PtTe₂, phosphorene, arsenene and PbI₂ (such as that of Sakano et al.), was worse: their hole barriers were 0.38 eV off (0.73 for phosphorene), and a change of channel 0.41 eV, against 0.73 for predicting none. Beyond those, only the dichalcogenides of Mo and W, PtSe₂, InSe and GaSe were compared. The other properties, the metallic compounds and most of the other contacts weren't.", "properties": {"electron barrier": {"bar": "missed, with an error of 0.23 eV in a change of contact in spectra, against 0.20 for predicting no change, though it met the bar in devices and, over all the spectra, for a change of channel", "least_change_taken_as_resolved": "0.45 eV"}, "hole barrier": {"bar": "missed, with an error of 0.23 eV in a change of contact in spectra, against 0.20 for predicting no change, though it met the bar in devices and, over all the spectra, for a change of channel", "least_change_taken_as_resolved": "0.45 eV"}}, "failed": {"a barrier's change between two contacts, against spectra": "an error in a change of 0.23 eV, against a bar of 0.40 and 0.20 for predicting no change, though it beat that against devices"}}, "limits": "This is an ideal, clean and static contact to an undoped sheet, unlike a metal that is evaporated straight onto one. The free sheet's edges are moved rigidly, which leaves out the contact's screening of the gap and the mixing of their states. Barriers read from transistors can be far lower. Only pure Fe, Co and Ni have spin, and no charge density wave is looked for. The sheet can shift one thin slab's work function by up to about 0.3 eV.", "caution": "Some of these results are doubtful; see the notes after them.", "definitions": "The electron barrier is the sheet's conduction edge less the Fermi level, and the hole barrier the Fermi level less its valence edge. The spacing is between the two facing planes of atoms. The work of separation parts the two without letting either relax.", "free_sheet": {"structure": "GaSe type", "lattice_A": [4.064, 4.064], "ionisation_energy_eV": 5.626, "electron_affinity_eV": 3.504}, "values": {"electron_barrier_eV": 0.974, "hole_barrier_eV": 1.148, "work_function_of_slab_underside_eV": 5.159, "vacuum_level_change_on_adding_sheet_eV": -0.672, "rigid_work_of_separation_J_per_m2": 1.615, "spacing_between_outer_planes_A": 2.244}, "cells": [{"contact_thickness": "5 planes", "contact_strains": [0.0238, -0.0149], "area_A2": 114.42, "weight": 0.5, "values": {"electron_barrier_eV": 0.969, "hole_barrier_eV": 1.154, "work_function_of_slab_underside_eV": 5.155, "vacuum_level_change_on_adding_sheet_eV": -0.674, "rigid_work_of_separation_J_per_m2": 1.61, "spacing_between_outer_planes_A": 2.247}, "largest_force_eV_per_A": 0.014, "structure_from_learned_potential": {"cell_A": [[8.128, 0.0, 0.0], [-0.0, 14.078, 0.0], [0.0, 0.0, 29.161]], "symbols": ["Ga", "Ga", "Te", "Te", "Ga", "Ga", "Te", "Te", "Ga", "Ga", "Te", "Te", "Ga", "Ga", "Te", "Te", "Ga", "Ga", "Te", "Te", "Ga", "Ga", "Te", "Te", "Ga", "Ga", "Te", "Te", "Ga", "Ga", "Te", "Te", "Pd", "Pd", "Pd", "Pd", "Pd", "Pd", "Pd", "Pd", "Pd", "Pd", "Pd", "Pd", "Pd", "Pd", "Pd", "Pd", "Pd", "Pd", "Pd", "Pd", "Pd", "Pd", "Pd", "Pd", "Pd", "Pd", "Pd", "Pd", "Pd", "Pd", "Pd", "Pd", "Pd", "Pd", "Pd", "Pd", "Pd", "Pd", "Pd", "Pd", "Pd", "Pd", "Pd", "Pd", "Pd", "Pd", "Pd", "Pd", "Pd", "Pd", "Pd", "Pd", "Pd", "Pd", "Pd", "Pd", "Pd", "Pd", "Pd", "Pd", "Pd", "Pd", "Pd", "Pd", "Pd", "Pd", "Pd", "Pd", "Pd", "Pd", "Pd", "Pd", "Pd", "Pd", "Pd"], "positions_A": [[5.718, 9.242, 20.877], [5.725, 9.282, 18.457], [5.721, 11.617, 22.098], [5.736, 11.645, 17.249], [9.835, 9.262, 20.85], [9.885, 9.236, 18.414], [9.797, 11.591, 22.161], [9.754, 11.549, 17.083], [7.79, 12.768, 20.851], [7.818, 12.848, 18.413], [7.783, 15.147, 22.062], [7.811, 15.165, 17.048], [5.715, 16.256, 20.781], [5.718, 16.23, 18.334], [5.715, 18.63, 21.999], [5.704, 18.582, 17.039], [11.789, 12.788, 20.832], [11.745, 12.814, 18.384], [11.827, 15.129, 22.115], [11.87, 15.08, 16.922], [9.832, 16.305, 20.772], [9.892, 16.272, 18.313], [9.8, 18.634, 22.07], [9.767, 18.576, 16.874], [7.781, 19.771, 20.747], [7.785, 19.716, 18.3], [7.782, 22.117, 22.056], [7.777, 22.16, 17.243], [11.796, 19.815, 20.735], [11.754, 19.749, 18.278], [11.833, 22.111, 22.126], [11.906, 22.146, 17.072], [5.437, 11.236, 14.762], [5.4, 8.45, 14.842], [5.437, 5.701, 14.756], [5.423, 2.818, 14.824], [5.402, 0.002, 14.826], [2.754, 11.246, 14.768], [2.659, 8.468, 14.768], [2.745, 5.674, 14.773], [2.715, 2.809, 14.835], [2.669, -0.045, 14.764], [0.014, 11.251, 14.836], [-0.023, 8.47, 14.76], [0.012, 5.627, 14.832], [-0.004, 2.813, 14.83], [-0.019, -0.068, 14.758], [6.773, 12.67, 12.82], [6.773, 9.854, 12.82], [6.773, 7.039, 12.82], [6.773, 4.223, 12.82], [6.773, 1.408, 12.82], [4.064, 12.67, 12.82], [4.064, 9.854, 12.82], [4.064, 7.039, 12.82], [4.064, 4.223, 12.82], [4.064, 1.408, 12.82], [1.355, 12.67, 12.82], [1.355, 9.854, 12.82], [1.355, 7.039, 12.82], [1.355, 4.223, 12.82], [1.355, 1.408, 12.82], [0.0, 0.0, 10.871], [0.0, 11.262, 10.871], [0.0, 8.446, 10.871], [0.0, 5.631, 10.871], [0.0, 2.816, 10.871], [5.418, 0.0, 10.871], [5.418, 11.262, 10.871], [5.418, 8.446, 10.871], [5.418, 5.631, 10.871], [5.418, 2.816, 10.871], [2.709, 0.0, 10.871], [2.709, 11.262, 10.871], [2.709, 8.446, 10.871], [2.709, 5.631, 10.871], [2.709, 2.816, 10.871], [1.355, 1.408, 8.924], [1.355, 12.67, 8.924], [1.355, 9.854, 8.924], [1.355, 7.039, 8.924], [1.355, 4.223, 8.924], [6.773, 1.408, 8.924], [6.773, 12.67, 8.924], [6.773, 9.854, 8.924], [6.773, 7.039, 8.924], [6.773, 4.223, 8.924], [4.064, 1.408, 8.924], [4.064, 12.67, 8.924], [4.064, 9.854, 8.924], [4.064, 7.039, 8.924], [4.064, 4.223, 8.924], [2.709, 2.816, 7.0], [2.709, 0.0, 7.0], [2.709, 11.262, 7.0], [2.709, 8.446, 7.0], [2.709, 5.631, 7.0], [0.0, 2.816, 7.0], [0.0, 0.0, 7.0], [0.0, 11.262, 7.0], [0.0, 8.446, 7.0], [0.0, 5.631, 7.0], [5.418, 2.816, 7.0], [5.418, 0.0, 7.0], [5.418, 11.262, 7.0], [5.418, 8.446, 7.0], [5.418, 5.631, 7.0]]}, "structure_after_dft": {"cell_A": [[8.128, 0.0, 0.0], [-0.0, 14.078, 0.0], [0.0, 0.0, 29.161]], "symbols": ["Ga", "Ga", "Te", "Te", "Ga", "Ga", "Te", "Te", "Ga", "Ga", "Te", "Te", "Ga", "Ga", "Te", "Te", "Ga", "Ga", "Te", "Te", "Ga", "Ga", "Te", "Te", "Ga", "Ga", "Te", "Te", "Ga", "Ga", "Te", "Te", "Pd", "Pd", "Pd", "Pd", "Pd", "Pd", "Pd", "Pd", "Pd", "Pd", "Pd", "Pd", "Pd", "Pd", "Pd", "Pd", "Pd", "Pd", "Pd", "Pd", "Pd", "Pd", "Pd", "Pd", "Pd", "Pd", "Pd", "Pd", "Pd", "Pd", "Pd", "Pd", "Pd", "Pd", "Pd", "Pd", "Pd", "Pd", "Pd", "Pd", "Pd", "Pd", "Pd", "Pd", "Pd", "Pd", "Pd", "Pd", "Pd", "Pd", "Pd", "Pd", "Pd", "Pd", "Pd", "Pd", "Pd", "Pd", "Pd", "Pd", "Pd", "Pd", "Pd", "Pd", "Pd", "Pd", "Pd", "Pd", "Pd", "Pd", "Pd", "Pd", "Pd", "Pd", "Pd"], "positions_A": [[5.728, 9.236, 20.843], [5.738, 9.278, 18.417], [5.716, 11.606, 22.054], [5.711, 11.645, 17.205], [9.834, 9.251, 20.808], [9.893, 9.246, 18.369], [9.795, 11.581, 22.098], [9.725, 11.561, 17.043], [7.779, 12.765, 20.826], [7.788, 12.848, 18.382], [7.792, 15.126, 22.054], [7.832, 15.175, 17.031], [5.731, 16.243, 20.79], [5.734, 16.222, 18.336], [5.706, 18.624, 21.975], [5.675, 18.576, 17.024], [11.793, 12.781, 20.798], [11.726, 12.845, 18.342], [11.838, 15.108, 22.095], [11.909, 15.108, 16.86], [9.838, 16.28, 20.776], [9.928, 16.283, 18.309], [9.796, 18.62, 22.042], [9.713, 18.553, 16.804], [7.774, 19.756, 20.738], [7.769, 19.697, 18.286], [7.789, 22.111, 22.012], [7.788, 22.145, 17.21], [11.787, 19.791, 20.707], [11.701, 19.737, 18.24], [11.834, 22.101, 22.062], [11.919, 22.14, 17.038], [5.437, 11.24, 14.731], [5.41, 8.439, 14.824], [5.441, 5.686, 14.744], [5.429, 2.818, 14.818], [5.405, 0.012, 14.821], [2.755, 11.254, 14.751], [2.662, 8.463, 14.753], [2.75, 5.665, 14.761], [2.719, 2.809, 14.813], [2.667, -0.031, 14.749], [0.008, 11.256, 14.818], [-0.019, 8.462, 14.737], [0.007, 5.625, 14.796], [-0.001, 2.827, 14.838], [-0.023, -0.05, 14.748], [6.773, 12.67, 12.808], [6.773, 9.854, 12.808], [6.773, 7.039, 12.808], [6.773, 4.223, 12.808], [6.773, 1.408, 12.808], [4.064, 12.67, 12.808], [4.064, 9.854, 12.808], [4.064, 7.039, 12.808], [4.064, 4.223, 12.808], [4.064, 1.408, 12.808], [1.355, 12.67, 12.808], [1.355, 9.854, 12.808], [1.355, 7.039, 12.808], [1.355, 4.223, 12.808], [1.355, 1.408, 12.808], [0.0, 0.0, 10.876], [0.0, 11.262, 10.876], [0.0, 8.446, 10.876], [0.0, 5.631, 10.876], [0.0, 2.816, 10.876], [5.418, 0.0, 10.876], [5.418, 11.262, 10.876], [5.418, 8.446, 10.876], [5.418, 5.631, 10.876], [5.418, 2.816, 10.876], [2.709, 0.0, 10.876], [2.709, 11.262, 10.876], [2.709, 8.446, 10.876], [2.709, 5.631, 10.876], [2.709, 2.816, 10.876], [1.355, 1.408, 8.958], [1.355, 12.67, 8.958], [1.355, 9.854, 8.958], [1.355, 7.039, 8.958], [1.355, 4.223, 8.958], [6.773, 1.408, 8.958], [6.773, 12.67, 8.958], [6.773, 9.854, 8.958], [6.773, 7.039, 8.958], [6.773, 4.223, 8.958], [4.064, 1.408, 8.958], [4.064, 12.67, 8.958], [4.064, 9.854, 8.958], [4.064, 7.039, 8.958], [4.064, 4.223, 8.958], [2.709, 2.816, 7.05], [2.709, 0.0, 7.05], [2.709, 11.262, 7.05], [2.709, 8.446, 7.05], [2.709, 5.631, 7.05], [0.0, 2.816, 7.05], [0.0, 0.0, 7.05], [0.0, 11.262, 7.05], [0.0, 8.446, 7.05], [0.0, 5.631, 7.05], [5.418, 2.816, 7.05], [5.418, 0.0, 7.05], [5.418, 11.262, 7.05], [5.418, 8.446, 7.05], [5.418, 5.631, 7.05]]}}, {"contact_thickness": "6 planes", "contact_strains": [0.0238, -0.0149], "area_A2": 114.42, "weight": 0.5, "values": {"electron_barrier_eV": 0.98, "hole_barrier_eV": 1.142, "work_function_of_slab_underside_eV": 5.163, "vacuum_level_change_on_adding_sheet_eV": -0.67, "rigid_work_of_separation_J_per_m2": 1.62, "spacing_between_outer_planes_A": 2.242}, "largest_force_eV_per_A": 0.015, "structure_from_learned_potential": {"cell_A": [[8.128, 0.0, 0.0], [-0.0, 14.078, 0.0], [0.0, 0.0, 31.102]], "symbols": ["Ga", "Ga", "Te", "Te", "Ga", "Ga", "Te", "Te", "Ga", "Ga", "Te", "Te", "Ga", "Ga", "Te", "Te", "Ga", "Ga", "Te", "Te", "Ga", "Ga", "Te", "Te", "Ga", "Ga", "Te", "Te", "Ga", "Ga", "Te", "Te", "Pd", "Pd", "Pd", "Pd", "Pd", "Pd", "Pd", "Pd", "Pd", "Pd", "Pd", "Pd", "Pd", "Pd", "Pd", "Pd", "Pd", "Pd", "Pd", "Pd", "Pd", "Pd", "Pd", "Pd", "Pd", "Pd", "Pd", "Pd", "Pd", "Pd", "Pd", "Pd", "Pd", "Pd", "Pd", "Pd", "Pd", "Pd", "Pd", "Pd", "Pd", "Pd", "Pd", "Pd", "Pd", "Pd", "Pd", "Pd", "Pd", "Pd", "Pd", "Pd", "Pd", "Pd", "Pd", "Pd", "Pd", "Pd", "Pd", "Pd", "Pd", "Pd", "Pd", "Pd", "Pd", "Pd", "Pd", "Pd", "Pd", "Pd", "Pd", "Pd", "Pd", "Pd", "Pd", "Pd", "Pd", "Pd", "Pd", "Pd", "Pd", "Pd", "Pd", "Pd", "Pd", "Pd", "Pd", "Pd", "Pd", "Pd"], "positions_A": [[6.413, 12.788, 22.774], [6.362, 12.804, 20.327], [6.449, 15.124, 24.066], [6.49, 15.068, 18.863], [10.54, 12.766, 22.793], [10.552, 12.839, 20.357], [10.537, 15.146, 24.002], [10.551, 15.16, 18.999], [8.463, 16.256, 22.732], [8.457, 16.228, 20.284], [8.471, 18.626, 23.957], [8.45, 18.579, 18.983], [6.428, 19.816, 22.694], [6.385, 19.751, 20.237], [6.457, 22.109, 24.089], [6.517, 22.14, 19.012], [12.589, 16.299, 22.711], [12.641, 16.266, 20.252], [12.555, 18.627, 24.014], [12.519, 18.581, 18.837], [10.534, 19.763, 22.696], [10.526, 19.714, 20.249], [10.533, 22.11, 24.006], [10.522, 22.157, 19.197], [8.466, 23.315, 22.829], [8.46, 23.343, 20.408], [8.472, 25.694, 24.041], [8.476, 25.704, 19.196], [12.588, 23.331, 22.804], [12.632, 23.307, 20.368], [12.548, 25.667, 24.102], [12.492, 25.619, 19.036], [5.466, 11.246, 16.713], [5.369, 8.469, 16.717], [5.453, 5.677, 16.718], [5.422, 2.809, 16.785], [5.378, -0.041, 16.711], [2.727, 11.249, 16.788], [2.687, 8.467, 16.709], [2.722, 5.621, 16.783], [2.705, 2.81, 16.777], [2.69, -0.072, 16.705], [0.02, 11.239, 16.709], [-0.017, 8.452, 16.782], [0.018, 5.699, 16.704], [0.002, 2.818, 16.775], [-0.014, 0.002, 16.77], [6.773, 12.67, 14.769], [6.773, 9.854, 14.769], [6.773, 7.039, 14.769], [6.773, 4.223, 14.769], [6.773, 1.408, 14.769], [4.064, 12.67, 14.769], [4.064, 9.854, 14.769], [4.064, 7.039, 14.769], [4.064, 4.223, 14.769], [4.064, 1.408, 14.769], [1.355, 12.67, 14.769], [1.355, 9.854, 14.769], [1.355, 7.039, 14.769], [1.355, 4.223, 14.769], [1.355, 1.408, 14.769], [0.0, 0.0, 12.818], [0.0, 11.262, 12.818], [0.0, 8.446, 12.818], [0.0, 5.631, 12.818], [0.0, 2.816, 12.818], [5.418, 0.0, 12.818], [5.418, 11.262, 12.818], [5.418, 8.446, 12.818], [5.418, 5.631, 12.818], [5.418, 2.816, 12.818], [2.709, 0.0, 12.818], [2.709, 11.262, 12.818], [2.709, 8.446, 12.818], [2.709, 5.631, 12.818], [2.709, 2.816, 12.818], [1.355, 1.408, 10.869], [1.355, 12.67, 10.869], [1.355, 9.854, 10.869], [1.355, 7.039, 10.869], [1.355, 4.223, 10.869], [6.773, 1.408, 10.869], [6.773, 12.67, 10.869], [6.773, 9.854, 10.869], [6.773, 7.039, 10.869], [6.773, 4.223, 10.869], [4.064, 1.408, 10.869], [4.064, 12.67, 10.869], [4.064, 9.854, 10.869], [4.064, 7.039, 10.869], [4.064, 4.223, 10.869], [2.709, 2.816, 8.924], [2.709, 0.0, 8.924], [2.709, 11.262, 8.924], [2.709, 8.446, 8.924], [2.709, 5.631, 8.924], [0.0, 2.816, 8.924], [0.0, 0.0, 8.924], [0.0, 11.262, 8.924], [0.0, 8.446, 8.924], [0.0, 5.631, 8.924], [5.418, 2.816, 8.924], [5.418, 0.0, 8.924], [5.418, 11.262, 8.924], [5.418, 8.446, 8.924], [5.418, 5.631, 8.924], [4.064, 4.223, 7.0], [4.064, 1.408, 7.0], [4.064, 12.67, 7.0], [4.064, 9.854, 7.0], [4.064, 7.039, 7.0], [1.355, 4.223, 7.0], [1.355, 1.408, 7.0], [1.355, 12.67, 7.0], [1.355, 9.854, 7.0], [1.355, 7.039, 7.0], [6.773, 4.223, 7.0], [6.773, 1.408, 7.0], [6.773, 12.67, 7.0], [6.773, 9.854, 7.0], [6.773, 7.039, 7.0]]}, "structure_after_dft": {"cell_A": [[8.128, 0.0, 0.0], [-0.0, 14.078, 0.0], [0.0, 0.0, 31.102]], "symbols": ["Ga", "Ga", "Te", "Te", "Ga", "Ga", "Te", "Te", "Ga", "Ga", "Te", "Te", "Ga", "Ga", "Te", "Te", "Ga", "Ga", "Te", "Te", "Ga", "Ga", "Te", "Te", "Ga", "Ga", "Te", "Te", "Ga", "Ga", "Te", "Te", "Pd", "Pd", "Pd", "Pd", "Pd", "Pd", "Pd", "Pd", "Pd", "Pd", "Pd", "Pd", "Pd", "Pd", "Pd", "Pd", "Pd", "Pd", "Pd", "Pd", "Pd", "Pd", "Pd", "Pd", "Pd", "Pd", "Pd", "Pd", "Pd", "Pd", "Pd", "Pd", "Pd", "Pd", "Pd", "Pd", "Pd", "Pd", "Pd", "Pd", "Pd", "Pd", "Pd", "Pd", "Pd", "Pd", "Pd", "Pd", "Pd", "Pd", "Pd", "Pd", "Pd", "Pd", "Pd", "Pd", "Pd", "Pd", "Pd", "Pd", "Pd", "Pd", "Pd", "Pd", "Pd", "Pd", "Pd", "Pd", "Pd", "Pd", "Pd", "Pd", "Pd", "Pd", "Pd", "Pd", "Pd", "Pd", "Pd", "Pd", "Pd", "Pd", "Pd", "Pd", "Pd", "Pd", "Pd", "Pd", "Pd", "Pd"], "positions_A": [[6.406, 12.782, 22.735], [6.336, 12.836, 20.278], [6.451, 15.108, 24.033], [6.516, 15.099, 18.795], [10.52, 12.767, 22.765], [10.523, 12.844, 20.322], [10.532, 15.129, 23.99], [10.57, 15.172, 18.972], [8.47, 16.244, 22.727], [8.467, 16.214, 20.272], [8.445, 18.624, 23.913], [8.406, 18.57, 18.96], [6.399, 19.793, 22.646], [6.307, 19.731, 20.179], [6.447, 22.102, 24.003], [6.526, 22.133, 18.971], [12.58, 16.283, 22.714], [12.668, 16.279, 20.247], [12.536, 18.621, 23.982], [12.444, 18.549, 18.743], [10.514, 19.755, 22.678], [10.499, 19.688, 20.226], [10.528, 22.11, 23.949], [10.524, 22.136, 19.152], [8.467, 23.314, 22.782], [8.472, 23.345, 20.356], [8.457, 25.685, 23.992], [8.451, 25.713, 19.144], [12.575, 23.328, 22.747], [12.63, 23.315, 20.308], [12.536, 25.659, 24.035], [12.457, 25.631, 18.985], [5.468, 11.253, 16.69], [5.369, 8.463, 16.699], [5.462, 5.668, 16.702], [5.43, 2.808, 16.755], [5.374, -0.031, 16.694], [2.719, 11.254, 16.765], [2.691, 8.463, 16.68], [2.718, 5.624, 16.74], [2.71, 2.827, 16.783], [2.686, -0.052, 16.691], [0.019, 11.241, 16.673], [-0.006, 8.442, 16.764], [0.024, 5.688, 16.688], [0.013, 2.817, 16.761], [-0.013, 0.01, 16.762], [6.773, 12.67, 14.749], [6.773, 9.854, 14.749], [6.773, 7.039, 14.749], [6.773, 4.223, 14.749], [6.773, 1.408, 14.749], [4.064, 12.67, 14.749], [4.064, 9.854, 14.749], [4.064, 7.039, 14.749], [4.064, 4.223, 14.749], [4.064, 1.408, 14.749], [1.355, 12.67, 14.749], [1.355, 9.854, 14.749], [1.355, 7.039, 14.749], [1.355, 4.223, 14.749], [1.355, 1.408, 14.749], [0.0, 0.0, 12.812], [0.0, 11.262, 12.812], [0.0, 8.446, 12.812], [0.0, 5.631, 12.812], [0.0, 2.816, 12.812], [5.418, 0.0, 12.812], [5.418, 11.262, 12.812], [5.418, 8.446, 12.812], [5.418, 5.631, 12.812], [5.418, 2.816, 12.812], [2.709, 0.0, 12.812], [2.709, 11.262, 12.812], [2.709, 8.446, 12.812], [2.709, 5.631, 12.812], [2.709, 2.816, 12.812], [1.355, 1.408, 10.89], [1.355, 12.67, 10.89], [1.355, 9.854, 10.89], [1.355, 7.039, 10.89], [1.355, 4.223, 10.89], [6.773, 1.408, 10.89], [6.773, 12.67, 10.89], [6.773, 9.854, 10.89], [6.773, 7.039, 10.89], [6.773, 4.223, 10.89], [4.064, 1.408, 10.89], [4.064, 12.67, 10.89], [4.064, 9.854, 10.89], [4.064, 7.039, 10.89], [4.064, 4.223, 10.89], [2.709, 2.816, 8.972], [2.709, 0.0, 8.972], [2.709, 11.262, 8.972], [2.709, 8.446, 8.972], [2.709, 5.631, 8.972], [0.0, 2.816, 8.972], [0.0, 0.0, 8.972], [0.0, 11.262, 8.972], [0.0, 8.446, 8.972], [0.0, 5.631, 8.972], [5.418, 2.816, 8.972], [5.418, 0.0, 8.972], [5.418, 11.262, 8.972], [5.418, 8.446, 8.972], [5.418, 5.631, 8.972], [4.064, 4.223, 7.06], [4.064, 1.408, 7.06], [4.064, 12.67, 7.06], [4.064, 9.854, 7.06], [4.064, 7.039, 7.06], [1.355, 4.223, 7.06], [1.355, 1.408, 7.06], [1.355, 12.67, 7.06], [1.355, 9.854, 7.06], [1.355, 7.039, 7.06], [6.773, 4.223, 7.06], [6.773, 1.408, 7.06], [6.773, 12.67, 7.06], [6.773, 9.854, 7.06], [6.773, 7.039, 7.06]]}}], "notes_on_the_results": {"notes": ["the sheet is chemically bound, by over 1 J/m², so mixed states may lie in its gap, and the barriers only say where the free sheet's edges would lie"]}, "run_times": ["starting structure from the learned potential PET-MAD, 2 runs (107 to 122 atoms): 66 to 76 s each on 16 vCPUs (AMD EPYC).", "r²SCAN+rVV10 relaxation in our DFT code, 2 runs (107 to 122 atoms): 550 to 670 s each on 60 vCPUs (AMD EPYC).", "r²SCAN+rVV10 single point in our DFT code, 2 runs (107 to 122 atoms): 205 to 277 s each on 60 vCPUs (AMD EPYC).", "r²SCAN+rVV10 single points on the whole and its two parts in our DFT code, 2 runs (107 to 122 atoms): 142 to 212 s each on 60 vCPUs (AMD EPYC)."]}